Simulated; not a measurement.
{"formula": "Ag2ZnGeS4", "space_group": "Pmn2_1", "property": "infrared spectrum", "method": {"name": "r²SCAN, from the harmonic vibrations at Γ and the Born charges", "program": "dft", "known_error": "In our tests of r²SCAN on 200 measured infrared and Raman lines of 41 crystals, half of the frequencies were within 1.6% and nine in ten within 7%, soft ones worst, but no intensity was compared with a measurement."}, "notes": ["By symmetry, the optical modes are 10A2, seen in Raman spectra alone; and 13A1 + 9B1 + 13B2, seen in both Raman and infrared spectra.", "Only a few kinds of bond are examined in naming a mode's motion, so it may also stretch others.", "The lines are at their harmonic, transverse frequencies. Stability away from Γ wasn't calculated. Intensities are areas, averaged over directions and for a mole of the formula as it's written. A relative one has the largest as 100, and is null where symmetry forbids the line. Brackets give the direction of the field that is absorbed. Only the main shares of the kinetic energy are given.", "The remaining notes are on the crystal's structure and ground state.", "r²SCAN puts Cu's and Ag's filled d levels too high, so such a compound's gap is typically 0.6 to 1.1 eV too narrow, and can close."], "caution": "The crystal's structure or ground state is in some doubt; see the notes after the results.", "values": {"infrared_active_lines": 35, "strongest_line_cm-1": 350, "its_intensity_km_per_mol": 336, "total_intensity_km_per_mol": 1876, "highest_polar_longitudinal_frequency_cm-1": 408, "lines": [{"frequency_cm-1": 32, "symmetry": "A2", "relative_intensity": null, "raman_active": true, "kinetic_energy": "Ag 89%"}, {"frequency_cm-1": 41, "symmetry": "A1 (∥ c)", "relative_intensity": 0, "raman_active": true, "kinetic_energy": "Ag 75%"}, {"frequency_cm-1": 47, "symmetry": "B1 (∥ a)", "relative_intensity": 0, "raman_active": true, "kinetic_energy": "Ag 46%, Zn 27%"}, {"frequency_cm-1": 47, "symmetry": "B2 (∥ b)", "relative_intensity": 0, "raman_active": true, "kinetic_energy": "Ag 82%"}, {"frequency_cm-1": 48, "symmetry": "A1 (∥ c)", "relative_intensity": 0, "raman_active": true, "kinetic_energy": "Ag 85%"}, {"frequency_cm-1": 49, "symmetry": "A2", "relative_intensity": null, "raman_active": true, "kinetic_energy": "Ag 92%"}, {"frequency_cm-1": 57, "symmetry": "B1 (∥ a)", "relative_intensity": 0, "raman_active": true, "kinetic_energy": "Ag 90%"}, {"frequency_cm-1": 62, "symmetry": "A2", "relative_intensity": null, "raman_active": true, "kinetic_energy": "Zn 40%, Ag 22%, S 22%"}, {"frequency_cm-1": 64, "symmetry": "B2 (∥ b)", "relative_intensity": 0, "raman_active": true, "kinetic_energy": "Ag 80%"}, {"frequency_cm-1": 71, "symmetry": "B1 (∥ a)", "relative_intensity": 0, "raman_active": true, "kinetic_energy": "Ag 90%"}, {"frequency_cm-1": 72, "symmetry": "A2", "relative_intensity": null, "raman_active": true, "kinetic_energy": "Ag 68%"}, {"frequency_cm-1": 89, "symmetry": "A1 (∥ c)", "relative_intensity": 0, "raman_active": true, "kinetic_energy": "Zn 38%, Ag 32%, S 15%"}, {"frequency_cm-1": 96, "symmetry": "B2 (∥ b)", "relative_intensity": 0, "raman_active": true, "kinetic_energy": "Zn 52%, Ge 23%, S 19%"}, {"frequency_cm-1": 97, "symmetry": "A1 (∥ c)", "relative_intensity": 0, "raman_active": true, "kinetic_energy": "Zn 46%, Ge 27%, S 17%"}, {"frequency_cm-1": 110, "symmetry": "B2 (∥ b)", "relative_intensity": 6, "raman_active": true, "kinetic_energy": "Ag 53%, Zn 26%, S 16%"}, {"frequency_cm-1": 138, "symmetry": "B2 (∥ b)", "relative_intensity": 5, "raman_active": true, "kinetic_energy": "Ge 39%, Zn 31%, S 18%"}, {"frequency_cm-1": 151, "symmetry": "A1 (∥ c)", "relative_intensity": 2, "raman_active": true, "kinetic_energy": "Ge 30%, Ag 25%, S 23%"}, {"frequency_cm-1": 152, "symmetry": "B1 (∥ a)", "relative_intensity": 31, "raman_active": true, "kinetic_energy": "S 38%, Zn 37%"}, {"frequency_cm-1": 152, "symmetry": "A2", "relative_intensity": null, "raman_active": true, "kinetic_energy": "Ge 36%, Zn 36%, S 27%"}, {"frequency_cm-1": 157, "symmetry": "A1 (∥ c)", "relative_intensity": 11, "raman_active": true, "kinetic_energy": "Ge 31%, Zn 28%, S 23%"}, {"frequency_cm-1": 170, "symmetry": "B2 (∥ b)", "relative_intensity": 0, "raman_active": true, "kinetic_energy": "Ge 36%, Zn 28%, S 22%"}, {"frequency_cm-1": 172, "symmetry": "A2", "relative_intensity": null, "raman_active": true, "kinetic_energy": "S 87%"}, {"frequency_cm-1": 192, "symmetry": "B1 (∥ a)", "relative_intensity": 10, "raman_active": true, "kinetic_energy": "S 64%, Ge 21%"}, {"frequency_cm-1": 227, "symmetry": "B1 (∥ a)", "relative_intensity": 0, "raman_active": true, "kinetic_energy": "S 99%"}, {"frequency_cm-1": 229, "symmetry": "A1 (∥ c)", "relative_intensity": 43, "raman_active": true, "kinetic_energy": "S 83%"}, {"frequency_cm-1": 233, "symmetry": "A2", "relative_intensity": null, "raman_active": true, "kinetic_energy": "S 89%"}, {"frequency_cm-1": 240, "symmetry": "A2", "relative_intensity": null, "raman_active": true, "kinetic_energy": "S 88%"}, {"frequency_cm-1": 245, "symmetry": "B2 (∥ b)", "relative_intensity": 0, "raman_active": true, "kinetic_energy": "S 90%"}, {"frequency_cm-1": 260, "symmetry": "B1 (∥ a)", "relative_intensity": 52, "raman_active": true, "kinetic_energy": "S 85%", "motion": "stretches Zn–S"}, {"frequency_cm-1": 264, "symmetry": "B1 (∥ a)", "relative_intensity": 1, "raman_active": true, "kinetic_energy": "S 90%"}, {"frequency_cm-1": 268, "symmetry": "B2 (∥ b)", "relative_intensity": 4, "raman_active": true, "kinetic_energy": "S 90%"}, {"frequency_cm-1": 273, "symmetry": "A1 (∥ c)", "relative_intensity": 39, "raman_active": true, "kinetic_energy": "S 86%", "motion": "stretches Zn–S"}, {"frequency_cm-1": 275, "symmetry": "A2", "relative_intensity": null, "raman_active": true, "kinetic_energy": "S 86%"}, {"frequency_cm-1": 290, "symmetry": "B2 (∥ b)", "relative_intensity": 26, "raman_active": true, "kinetic_energy": "S 85%", "motion": "stretches Zn–S"}, {"frequency_cm-1": 293, "symmetry": "A1 (∥ c)", "relative_intensity": 0, "raman_active": true, "kinetic_energy": "S 78%, Zn 19%", "motion": "stretches Zn–S"}, {"frequency_cm-1": 302, "symmetry": "A1 (∥ c)", "relative_intensity": 3, "raman_active": true, "kinetic_energy": "S 85%", "motion": "stretches Zn–S"}, {"frequency_cm-1": 305, "symmetry": "B2 (∥ b)", "relative_intensity": 30, "raman_active": true, "kinetic_energy": "S 77%, Zn 20%", "motion": "stretches Zn–S"}, {"frequency_cm-1": 350, "symmetry": "B1 (∥ a)", "relative_intensity": 100, "raman_active": true, "kinetic_energy": "S 70%, Ge 30%", "motion": "stretches Ge–S"}, {"frequency_cm-1": 355, "symmetry": "A1 (∥ c)", "relative_intensity": 0, "raman_active": true, "kinetic_energy": "S 98%", "motion": "stretches Ge–S"}, {"frequency_cm-1": 359, "symmetry": "A2", "relative_intensity": null, "raman_active": true, "kinetic_energy": "S 70%, Ge 30%", "motion": "stretches Ge–S"}, {"frequency_cm-1": 359, "symmetry": "B2 (∥ b)", "relative_intensity": 0, "raman_active": true, "kinetic_energy": "S 95%", "motion": "stretches Ge–S"}, {"frequency_cm-1": 374, "symmetry": "A1 (∥ c)", "relative_intensity": 45, "raman_active": true, "kinetic_energy": "S 74%, Ge 26%", "motion": "stretches Ge–S"}, {"frequency_cm-1": 379, "symmetry": "B2 (∥ b)", "relative_intensity": 31, "raman_active": true, "kinetic_energy": "S 74%, Ge 25%", "motion": "stretches Ge–S"}, {"frequency_cm-1": 385, "symmetry": "A1 (∥ c)", "relative_intensity": 64, "raman_active": true, "kinetic_energy": "S 73%, Ge 27%", "motion": "stretches Ge–S"}, {"frequency_cm-1": 392, "symmetry": "B2 (∥ b)", "relative_intensity": 54, "raman_active": true, "kinetic_energy": "S 69%, Ge 31%", "motion": "stretches Ge–S"}]}, "structure": {"cell": {"a": 7.454, "b": 7.086, "c": 6.503}, "sites": [["Ag", "4b", 0.242, 0.1668, 0], ["Zn", "2a", 0, 0.3572, 0.4791], ["Ge", "2a", 0, 0.6607, 0.9846], ["S", "2a", 0, 0.3774, 0.8408], ["S", "2a", 0, 0.6516, 0.3269], ["S", "4b", 0.2446, 0.823, 0.8866]], "relaxed_in": "r²SCAN", "starting_structure": "a calculated one from the Alexandria database"}, "ground_state": {"method": "r²SCAN", "program": "dft", "energy_above_hull_meV_per_atom": 13, "magnetic_order": "none"}, "notes_on_the_results": {"notes": ["The Born charges, as means over directions and each element's atoms, are 1.02 for Ag, 2.10 for Zn, 2.88 for Ge and −1.75 for S. A line's dipole needn't follow from the mean Born charges, since their principal values run from −2.78 to −1.00 for S.", "The remaining notes are on the crystal's structure and ground state.", "The crystal lies 13 meV per atom above another structure of this formula, one from the Materials Project in space group I-4."]}, "run_times": {"this_property": ["r²SCAN DFPT Γ-point phonons, permittivity and Born charges with their ground state (16 atoms, 72 k-points, 294-point k-mesh for the density and further k-points of its own for the field's response): 3.1 min on 16 vCPUs (AMD EPYC)."]}}